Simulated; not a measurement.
{"series": "In on the Si site of amorphous SiO₂ in a stack of amorphous SiO₂ on amorphous InGaZnO₄, by its depth at interface 2, amorphous InGaZnO₄ over amorphous SiO₂", "what_changes": "its depth, and with it the local bonds and strain, and the potential of any built-in field, which in a glass is an accident of this small cell", "about": "These values are gathered from the members' own records, and the series may have further members that aren't given here. A pair of members is compared in the methods that have both. The methods disagree on it if two put it in opposite orders, each by more than any stated margin, and it's otherwise too close to tell if one is within that margin. Signs are counted likewise. A percentage is null where the mean size is within the margin. Agreement between methods doesn't show that they're right.", "quantities": [{"quantity": "the level +1/0, in eV over the valence edge of amorphous InGaZnO₄", "methods_and_checks": ["Plane-wave PAW DFT, with waves that fade out about a cutoff of 510 eV and end at 561, the one k-point (¼, ¼, ¼) and 0.01 eV of Gaussian smearing. The meta-GGA r²SCAN and the screened hybrid HSE06 each relaxed all the atoms, at a fixed lattice. Each cell is a periodic stack of 200 to 350 atoms or so, and a charge's images are corrected for in a model of layered dielectrics. Each charge has the lowest form that a search found near that site with the charge kept at the defect. Where a level lies outside the stack's gap, one of its charges is only metastable, and may lie several eV over a form that gives its carrier to the bands. A layer's band edges are calculated apart, in the same functional on a k-mesh, and lined up by the potential at its inner atoms. They are the bulk material's, and lack a thin layer's confinement, though a monolayer's are those of the lone sheet. A crystal's have r²SCAN's shift from spin–orbit coupling, which nothing else has, and a glass's lie in the tails of its bands. Against 10 measured levels of dangling bonds at Si and SiC under SiO₂, HSE06 was 0.58 eV off on average (28% of the gap). That failed our check, as it did no better between like cases than predicting no change. On Si its +1/0 levels were on average 0.31 eV too low (28%), and its 0/−1 levels 0.13 eV too high (12%). On SiC those of a C adatom over a second-layer C, which may not be the measured centre, were 2.01 eV too high (62%). Against 46 measured levels of main-group defects in bulk crystals, placed in the middle of such stacks' channels, HSE06 gave a value for 43, and was 0.13 eV off on average (7% of the gap). That missed our marks, but beat predicting no change between like cases. Against 24 measured levels of transition metals placed likewise, HSE06 was 0.18 eV off on average (13% of the gap). That passed our check. Against 9 measured levels in insulators, which are less surely assigned, HSE06 gave a value for 7, and was 0.54 eV off on average (8% of the insulator's calculated gap), mostly too low. That missed our marks, but beat predicting no change between like cases. Against 36 measured valence offsets at insulators, HSE06 was 0.73 eV off on average (36% of their size), mostly too low. That missed our marks, but beat predicting no change between like cases. HSE06's isotropic hyperfine couplings were a median of 22% from 9 measured ones. That missed our marks, but beat predicting no change between like cases."], "members": [{"member": "5.8 Å into the amorphous SiO₂ from interface 2, amorphous InGaZnO₄ over amorphous SiO₂ (at Si142, which was bonded to four O)", "note": "In HSE06 these two charges are never the lowest together. In HSE06's charge +2 and +1 the stack's own anions have bonded to each other (O110–O238), which takes two holes. A level that makes such a bond may be the stack's own, and the search reaches it beside only some defects.", "HSE06": 1.93, "HISS": 2.45, "TASK": 0.86, "r²SCAN": 0.84}, {"member": "2.1 Å into the amorphous SiO₂ from interface 2, amorphous InGaZnO₄ over amorphous SiO₂ (at Si160, which was bonded to four O)", "note": "In HSE06 these two charges are never the lowest together. In HSE06 these atoms have left their sites in the clean stack, by up to 1.9 Å: in charge +1 and 0, O124 and O180; in charge −1, O90, O124 and O180. The energies and levels of such a charge include that rearrangement. In HSE06's charge +1 the stack has rebonded well beyond the defect, and an atom over 5 Å away has moved by over 1 Å. Its energy and levels include that rearrangement. In HSE06's charge +1 the stack's own anions have bonded to each other (O90–O217), which takes two holes. A level that makes such a bond may be the stack's own, and the search reaches it beside only some defects. A cell of twice the area moves HSE06's energy of charge −1 by +0.36 eV, so the values aren't converged to better than that. In a cell of twice the area, charge +1 and 0 relaxed to other bonds, which is part of its change there.", "HSE06": 1.48, "HISS": 2.03, "TASK": 0.3, "r²SCAN": 0.37}, {"member": "0.9 Å into the amorphous SiO₂ from interface 2, amorphous InGaZnO₄ over amorphous SiO₂ (at Si152, which was bonded to four O)", "note": "In HSE06 these atoms have left their sites in the clean stack, by up to 3.2 Å: in charge +1, Si153 and O213; in charge 0 and −1, O90. The energies and levels of such a charge include that rearrangement. In charge 0 the atoms ended in different forms in HSE06 and r²SCAN, so part of their difference is one of structure. In HSE06's charge +1 the stack's own anions have bonded to each other (O118–O213), which takes two holes. A level that makes such a bond may be the stack's own, and the search reaches it beside only some defects. In a cell of twice the area, charge +1 relaxed to other bonds, which is part of its change there.", "HSE06": 0.07, "HISS": 0.24, "TASK": -1.28, "r²SCAN": -0.96}, {"member": "0.3 Å into the amorphous SiO₂ from interface 2, amorphous InGaZnO₄ over amorphous SiO₂ (at Si155, which was bonded to four O)", "note": "In HSE06's charge +1 the stack's own anions have bonded to each other (O90–O217), which takes two holes. A level that makes such a bond may be the stack's own, and the search reaches it beside only some defects.", "HSE06": 0.45, "HISS": 0.89, "TASK": -0.95}], "agreement": {"margin": 0.05, "HISS against HSE06": {"on_each_member's_sign": {"agree": 4, "disagree": 0}, "on_each_pair's_order": {"agree": 6, "disagree": 0}, "mean_difference": 0.42, "mean_absolute_difference_as_percent_of_the_mean_size": 42.7, "mean_absolute_difference_in_changes_between_members_as_percent_of_their_mean_size": 18.5}, "TASK against HSE06": {"on_each_member's_sign": {"agree": 2, "disagree": 2}, "on_each_pair's_order": {"agree": 6, "disagree": 0}, "mean_difference": -1.25, "mean_absolute_difference_as_percent_of_the_mean_size": 127.2, "mean_absolute_difference_in_changes_between_members_as_percent_of_their_mean_size": 17.5}, "r²SCAN against HSE06": {"on_each_member's_sign": {"agree": 2, "disagree": 1}, "on_each_pair's_order": {"agree": 3, "disagree": 0}, "mean_difference": -1.08, "mean_absolute_difference_as_percent_of_the_mean_size": 92.8, "mean_absolute_difference_in_changes_between_members_as_percent_of_their_mean_size": 4.3}}}, {"quantity": "the level +1/−1, in eV over the valence edge of amorphous InGaZnO₄", "methods_and_checks": ["Plane-wave PAW DFT, with waves that fade out about a cutoff of 510 eV and end at 561, the one k-point (¼, ¼, ¼) and 0.01 eV of Gaussian smearing. The meta-GGA r²SCAN and the screened hybrid HSE06 each relaxed all the atoms, at a fixed lattice. Each cell is a periodic stack of 200 to 350 atoms or so, and a charge's images are corrected for in a model of layered dielectrics. Each charge has the lowest form that a search found near that site with the charge kept at the defect. Where a level lies outside the stack's gap, one of its charges is only metastable, and may lie several eV over a form that gives its carrier to the bands. A layer's band edges are calculated apart, in the same functional on a k-mesh, and lined up by the potential at its inner atoms. They are the bulk material's, and lack a thin layer's confinement, though a monolayer's are those of the lone sheet. A crystal's have r²SCAN's shift from spin–orbit coupling, which nothing else has, and a glass's lie in the tails of its bands. Against 10 measured levels of dangling bonds at Si and SiC under SiO₂, HSE06 was 0.58 eV off on average (28% of the gap). That failed our check, as it did no better between like cases than predicting no change. On Si its +1/0 levels were on average 0.31 eV too low (28%), and its 0/−1 levels 0.13 eV too high (12%). On SiC those of a C adatom over a second-layer C, which may not be the measured centre, were 2.01 eV too high (62%). Against 46 measured levels of main-group defects in bulk crystals, placed in the middle of such stacks' channels, HSE06 gave a value for 43, and was 0.13 eV off on average (7% of the gap). That missed our marks, but beat predicting no change between like cases. Against 24 measured levels of transition metals placed likewise, HSE06 was 0.18 eV off on average (13% of the gap). That passed our check. Against 9 measured levels in insulators, which are less surely assigned, HSE06 gave a value for 7, and was 0.54 eV off on average (8% of the insulator's calculated gap), mostly too low. That missed our marks, but beat predicting no change between like cases. Against 36 measured valence offsets at insulators, HSE06 was 0.73 eV off on average (36% of their size), mostly too low. That missed our marks, but beat predicting no change between like cases. HSE06's isotropic hyperfine couplings were a median of 22% from 9 measured ones. That missed our marks, but beat predicting no change between like cases."], "members": [{"member": "5.8 Å into the amorphous SiO₂ from interface 2, amorphous InGaZnO₄ over amorphous SiO₂ (at Si142, which was bonded to four O)", "note": "In HSE06's charge +2 and +1 the stack's own anions have bonded to each other (O110–O238), which takes two holes. A level that makes such a bond may be the stack's own, and the search reaches it beside only some defects.", "HSE06": 1.48, "HISS": 1.91, "TASK": 0.43, "r²SCAN": 0.57}, {"member": "2.1 Å into the amorphous SiO₂ from interface 2, amorphous InGaZnO₄ over amorphous SiO₂ (at Si160, which was bonded to four O)", "note": "In HSE06 these atoms have left their sites in the clean stack, by up to 1.9 Å: in charge +1 and 0, O124 and O180; in charge −1, O90, O124 and O180. The energies and levels of such a charge include that rearrangement. In HSE06's charge +1 the stack has rebonded well beyond the defect, and an atom over 5 Å away has moved by over 1 Å. Its energy and levels include that rearrangement. In HSE06's charge +1 the stack's own anions have bonded to each other (O90–O217), which takes two holes. A level that makes such a bond may be the stack's own, and the search reaches it beside only some defects. A cell of twice the area moves HSE06's energy of charge −1 by +0.36 eV, so the values aren't converged to better than that. In a cell of twice the area, charge +1 and 0 relaxed to other bonds, which is part of its change there.", "HSE06": 1.16, "HISS": 1.65, "TASK": 0.08, "r²SCAN": 0.23}], "agreement": {"margin": 0.05, "HISS against HSE06": {"on_each_member's_sign": {"agree": 2, "disagree": 0}, "on_each_pair's_order": {"agree": 1, "disagree": 0}, "mean_difference": 0.46, "mean_absolute_difference_as_percent_of_the_mean_size": 34.8, "mean_absolute_difference_in_changes_between_members_as_percent_of_their_mean_size": 18.8}, "TASK against HSE06": {"on_each_member's_sign": {"agree": 2, "disagree": 0}, "on_each_pair's_order": {"agree": 1, "disagree": 0}, "mean_difference": -1.06, "mean_absolute_difference_as_percent_of_the_mean_size": 80.7, "mean_absolute_difference_in_changes_between_members_as_percent_of_their_mean_size": 9.4}, "r²SCAN against HSE06": {"on_each_member's_sign": {"agree": 2, "disagree": 0}, "on_each_pair's_order": {"agree": 1, "disagree": 0}, "mean_difference": -0.92, "mean_absolute_difference_as_percent_of_the_mean_size": 69.7, "mean_absolute_difference_in_changes_between_members_as_percent_of_their_mean_size": 6.2}}}, {"quantity": "the level 0/−1, in eV over the valence edge of amorphous InGaZnO₄", "methods_and_checks": ["Plane-wave PAW DFT, with waves that fade out about a cutoff of 510 eV and end at 561, the one k-point (¼, ¼, ¼) and 0.01 eV of Gaussian smearing. The meta-GGA r²SCAN and the screened hybrid HSE06 each relaxed all the atoms, at a fixed lattice. Each cell is a periodic stack of 200 to 350 atoms or so, and a charge's images are corrected for in a model of layered dielectrics. Each charge has the lowest form that a search found near that site with the charge kept at the defect. Where a level lies outside the stack's gap, one of its charges is only metastable, and may lie several eV over a form that gives its carrier to the bands. A layer's band edges are calculated apart, in the same functional on a k-mesh, and lined up by the potential at its inner atoms. They are the bulk material's, and lack a thin layer's confinement, though a monolayer's are those of the lone sheet. A crystal's have r²SCAN's shift from spin–orbit coupling, which nothing else has, and a glass's lie in the tails of its bands. Against 10 measured levels of dangling bonds at Si and SiC under SiO₂, HSE06 was 0.58 eV off on average (28% of the gap). That failed our check, as it did no better between like cases than predicting no change. On Si its +1/0 levels were on average 0.31 eV too low (28%), and its 0/−1 levels 0.13 eV too high (12%). On SiC those of a C adatom over a second-layer C, which may not be the measured centre, were 2.01 eV too high (62%). Against 46 measured levels of main-group defects in bulk crystals, placed in the middle of such stacks' channels, HSE06 gave a value for 43, and was 0.13 eV off on average (7% of the gap). That missed our marks, but beat predicting no change between like cases. Against 24 measured levels of transition metals placed likewise, HSE06 was 0.18 eV off on average (13% of the gap). That passed our check. Against 9 measured levels in insulators, which are less surely assigned, HSE06 gave a value for 7, and was 0.54 eV off on average (8% of the insulator's calculated gap), mostly too low. That missed our marks, but beat predicting no change between like cases. Against 36 measured valence offsets at insulators, HSE06 was 0.73 eV off on average (36% of their size), mostly too low. That missed our marks, but beat predicting no change between like cases. HSE06's isotropic hyperfine couplings were a median of 22% from 9 measured ones. That missed our marks, but beat predicting no change between like cases."], "members": [{"member": "5.8 Å into the amorphous SiO₂ from interface 2, amorphous InGaZnO₄ over amorphous SiO₂ (at Si142, which was bonded to four O)", "note": "In HSE06 these two charges are never the lowest together. In HSE06's charge +2 and +1 the stack's own anions have bonded to each other (O110–O238), which takes two holes. A level that makes such a bond may be the stack's own, and the search reaches it beside only some defects.", "HSE06": 1.03, "HISS": 1.37, "TASK": 0.0, "r²SCAN": 0.31}, {"member": "2.1 Å into the amorphous SiO₂ from interface 2, amorphous InGaZnO₄ over amorphous SiO₂ (at Si160, which was bonded to four O)", "note": "In HSE06 these two charges are never the lowest together. In HSE06 these atoms have left their sites in the clean stack, by up to 1.9 Å: in charge +1 and 0, O124 and O180; in charge −1, O90, O124 and O180. The energies and levels of such a charge include that rearrangement. In HSE06's charge +1 the stack has rebonded well beyond the defect, and an atom over 5 Å away has moved by over 1 Å. Its energy and levels include that rearrangement. In HSE06's charge +1 the stack's own anions have bonded to each other (O90–O217), which takes two holes. A level that makes such a bond may be the stack's own, and the search reaches it beside only some defects. A cell of twice the area moves HSE06's energy of charge −1 by +0.36 eV, so the values aren't converged to better than that. In a cell of twice the area, charge +1 and 0 relaxed to other bonds, which is part of its change there.", "HSE06": 0.84, "HISS": 1.28, "TASK": -0.13, "r²SCAN": 0.09}, {"member": "0.9 Å into the amorphous SiO₂ from interface 2, amorphous InGaZnO₄ over amorphous SiO₂ (at Si152, which was bonded to four O)", "note": "In HSE06 these atoms have left their sites in the clean stack, by up to 3.2 Å: in charge +1, Si153 and O213; in charge 0 and −1, O90. The energies and levels of such a charge include that rearrangement. In charge 0 the atoms ended in different forms in HSE06 and r²SCAN, so part of their difference is one of structure. In HSE06's charge +1 the stack's own anions have bonded to each other (O118–O213), which takes two holes. A level that makes such a bond may be the stack's own, and the search reaches it beside only some defects. In a cell of twice the area, charge +1 relaxed to other bonds, which is part of its change there.", "HSE06": 0.8, "HISS": 1.37, "TASK": -0.1, "r²SCAN": 0.09}, {"member": "0.3 Å into the amorphous SiO₂ from interface 2, amorphous InGaZnO₄ over amorphous SiO₂ (at Si155, which was bonded to four O)", "note": "In HSE06's charge +1 the stack's own anions have bonded to each other (O90–O217), which takes two holes. A level that makes such a bond may be the stack's own, and the search reaches it beside only some defects.", "HSE06": 0.84, "HISS": 1.33, "TASK": -0.13, "r²SCAN": 0.1}], "agreement": {"margin": 0.05, "HISS against HSE06": {"on_each_member's_sign": {"agree": 4, "disagree": 0}, "on_each_pair's_order": {"agree": 1, "disagree": 0, "too_close_to_tell": 5}, "mean_difference": 0.46, "mean_absolute_difference_as_percent_of_the_mean_size": 52.4, "mean_absolute_difference_in_changes_between_members_as_percent_of_their_mean_size": 107.2}, "TASK against HSE06": {"on_each_member's_sign": {"agree": 0, "disagree": 3, "too_close_to_tell": 1}, "on_each_pair's_order": {"agree": 3, "disagree": 0, "too_close_to_tell": 3}, "mean_difference": -0.968, "mean_absolute_difference_as_percent_of_the_mean_size": 110.3, "mean_absolute_difference_in_changes_between_members_as_percent_of_their_mean_size": 56.5}, "r²SCAN against HSE06": {"on_each_member's_sign": {"agree": 4, "disagree": 0}, "on_each_pair's_order": {"agree": 3, "disagree": 0, "too_close_to_tell": 3}, "mean_difference": -0.73, "mean_absolute_difference_as_percent_of_the_mean_size": 83.2, "mean_absolute_difference_in_changes_between_members_as_percent_of_their_mean_size": 20.3}}}, {"quantity": "the formation energy of charge +1, in eV, with atoms exchanged with their elements and the Fermi level at the valence edge of amorphous InGaZnO₄", "methods_and_checks": ["Plane-wave PAW DFT, with waves that fade out about a cutoff of 510 eV and end at 561, the one k-point (¼, ¼, ¼) and 0.01 eV of Gaussian smearing. The meta-GGA r²SCAN and the screened hybrid HSE06 each relaxed all the atoms, at a fixed lattice. Each cell is a periodic stack of 200 to 350 atoms or so, and a charge's images are corrected for in a model of layered dielectrics. Each charge has the lowest form that a search found near that site with the charge kept at the defect. Where a level lies outside the stack's gap, one of its charges is only metastable, and may lie several eV over a form that gives its carrier to the bands. A layer's band edges are calculated apart, in the same functional on a k-mesh, and lined up by the potential at its inner atoms. They are the bulk material's, and lack a thin layer's confinement, though a monolayer's are those of the lone sheet. A crystal's have r²SCAN's shift from spin–orbit coupling, which nothing else has, and a glass's lie in the tails of its bands. Against 10 measured levels of dangling bonds at Si and SiC under SiO₂, HSE06 was 0.58 eV off on average (28% of the gap). That failed our check, as it did no better between like cases than predicting no change. On Si its +1/0 levels were on average 0.31 eV too low (28%), and its 0/−1 levels 0.13 eV too high (12%). On SiC those of a C adatom over a second-layer C, which may not be the measured centre, were 2.01 eV too high (62%). Against 46 measured levels of main-group defects in bulk crystals, placed in the middle of such stacks' channels, HSE06 gave a value for 43, and was 0.13 eV off on average (7% of the gap). That missed our marks, but beat predicting no change between like cases. Against 24 measured levels of transition metals placed likewise, HSE06 was 0.18 eV off on average (13% of the gap). That passed our check. Against 9 measured levels in insulators, which are less surely assigned, HSE06 gave a value for 7, and was 0.54 eV off on average (8% of the insulator's calculated gap), mostly too low. That missed our marks, but beat predicting no change between like cases. Against 36 measured valence offsets at insulators, HSE06 was 0.73 eV off on average (36% of their size), mostly too low. That missed our marks, but beat predicting no change between like cases. HSE06's isotropic hyperfine couplings were a median of 22% from 9 measured ones. That missed our marks, but beat predicting no change between like cases."], "members": [{"member": "5.8 Å into the amorphous SiO₂ from interface 2, amorphous InGaZnO₄ over amorphous SiO₂ (at Si142, which was bonded to four O)", "note": "In HSE06's charge +2 and +1 the stack's own anions have bonded to each other (O110–O238), which takes two holes. A level that makes such a bond may be the stack's own, and the search reaches it beside only some defects.", "HSE06": 5.88, "HISS": 5.79, "r²SCAN": 6.57}, {"member": "2.1 Å into the amorphous SiO₂ from interface 2, amorphous InGaZnO₄ over amorphous SiO₂ (at Si160, which was bonded to four O)", "note": "In HSE06 these atoms have left their sites in the clean stack, by up to 1.9 Å: in charge +1 and 0, O124 and O180; in charge −1, O90, O124 and O180. The energies and levels of such a charge include that rearrangement. In HSE06's charge +1 the stack has rebonded well beyond the defect, and an atom over 5 Å away has moved by over 1 Å. Its energy and levels include that rearrangement. In HSE06's charge +1 the stack's own anions have bonded to each other (O90–O217), which takes two holes. A level that makes such a bond may be the stack's own, and the search reaches it beside only some defects. A cell of twice the area moves HSE06's energy of charge −1 by +0.36 eV, so the values aren't converged to better than that. In a cell of twice the area, charge +1 and 0 relaxed to other bonds, which is part of its change there.", "HSE06": 4.49, "HISS": 4.09, "r²SCAN": 5.26}, {"member": "0.9 Å into the amorphous SiO₂ from interface 2, amorphous InGaZnO₄ over amorphous SiO₂ (at Si152, which was bonded to four O)", "note": "In HSE06 these atoms have left their sites in the clean stack, by up to 3.2 Å: in charge +1, Si153 and O213; in charge 0 and −1, O90. The energies and levels of such a charge include that rearrangement. In charge 0 the atoms ended in different forms in HSE06 and r²SCAN, so part of their difference is one of structure. In HSE06's charge +1 the stack's own anions have bonded to each other (O118–O213), which takes two holes. A level that makes such a bond may be the stack's own, and the search reaches it beside only some defects. In a cell of twice the area, charge +1 relaxed to other bonds, which is part of its change there.", "HSE06": 5.84, "HISS": 5.69, "r²SCAN": 6.54}, {"member": "0.3 Å into the amorphous SiO₂ from interface 2, amorphous InGaZnO₄ over amorphous SiO₂ (at Si155, which was bonded to four O)", "note": "In HSE06's charge +1 the stack's own anions have bonded to each other (O90–O217), which takes two holes. A level that makes such a bond may be the stack's own, and the search reaches it beside only some defects.", "HSE06": 6.0, "HISS": 5.64}], "agreement": {"margin": 0.05, "all methods": {"on_each_member's_sign": {"agree": 4, "disagree": 0}, "on_each_pair's_order": {"agree": 3, "disagree": 1, "too_close_to_tell": 2}}, "HISS against HSE06": {"on_each_member's_sign": {"agree": 4, "disagree": 0}, "on_each_pair's_order": {"agree": 3, "disagree": 1, "too_close_to_tell": 2}, "mean_difference": -0.25, "mean_absolute_difference_as_percent_of_the_mean_size": 4.5, "mean_absolute_difference_in_changes_between_members_as_percent_of_their_mean_size": 24.9}, "r²SCAN against HSE06": {"on_each_member's_sign": {"agree": 3, "disagree": 0}, "on_each_pair's_order": {"agree": 2, "disagree": 0, "too_close_to_tell": 1}, "mean_difference": 0.72, "mean_absolute_difference_as_percent_of_the_mean_size": 13.3, "mean_absolute_difference_in_changes_between_members_as_percent_of_their_mean_size": 5.8}}}, {"quantity": "the formation energy of charge 0, in eV, with atoms exchanged with their elements", "methods_and_checks": ["Plane-wave PAW DFT, with waves that fade out about a cutoff of 510 eV and end at 561, the one k-point (¼, ¼, ¼) and 0.01 eV of Gaussian smearing. The meta-GGA r²SCAN and the screened hybrid HSE06 each relaxed all the atoms, at a fixed lattice. Each cell is a periodic stack of 200 to 350 atoms or so, and a charge's images are corrected for in a model of layered dielectrics. Each charge has the lowest form that a search found near that site with the charge kept at the defect. Where a level lies outside the stack's gap, one of its charges is only metastable, and may lie several eV over a form that gives its carrier to the bands. A layer's band edges are calculated apart, in the same functional on a k-mesh, and lined up by the potential at its inner atoms. They are the bulk material's, and lack a thin layer's confinement, though a monolayer's are those of the lone sheet. A crystal's have r²SCAN's shift from spin–orbit coupling, which nothing else has, and a glass's lie in the tails of its bands. Against 10 measured levels of dangling bonds at Si and SiC under SiO₂, HSE06 was 0.58 eV off on average (28% of the gap). That failed our check, as it did no better between like cases than predicting no change. On Si its +1/0 levels were on average 0.31 eV too low (28%), and its 0/−1 levels 0.13 eV too high (12%). On SiC those of a C adatom over a second-layer C, which may not be the measured centre, were 2.01 eV too high (62%). Against 46 measured levels of main-group defects in bulk crystals, placed in the middle of such stacks' channels, HSE06 gave a value for 43, and was 0.13 eV off on average (7% of the gap). That missed our marks, but beat predicting no change between like cases. Against 24 measured levels of transition metals placed likewise, HSE06 was 0.18 eV off on average (13% of the gap). That passed our check. Against 9 measured levels in insulators, which are less surely assigned, HSE06 gave a value for 7, and was 0.54 eV off on average (8% of the insulator's calculated gap), mostly too low. That missed our marks, but beat predicting no change between like cases. Against 36 measured valence offsets at insulators, HSE06 was 0.73 eV off on average (36% of their size), mostly too low. That missed our marks, but beat predicting no change between like cases. HSE06's isotropic hyperfine couplings were a median of 22% from 9 measured ones. That missed our marks, but beat predicting no change between like cases."], "members": [{"member": "5.8 Å into the amorphous SiO₂ from interface 2, amorphous InGaZnO₄ over amorphous SiO₂ (at Si142, which was bonded to four O)", "note": "In HSE06's charge +2 and +1 the stack's own anions have bonded to each other (O110–O238), which takes two holes. A level that makes such a bond may be the stack's own, and the search reaches it beside only some defects.", "HSE06": 7.81, "HISS": 8.24, "r²SCAN": 7.41}, {"member": "2.1 Å into the amorphous SiO₂ from interface 2, amorphous InGaZnO₄ over amorphous SiO₂ (at Si160, which was bonded to four O)", "note": "In HSE06 these atoms have left their sites in the clean stack, by up to 1.9 Å: in charge +1 and 0, O124 and O180; in charge −1, O90, O124 and O180. The energies and levels of such a charge include that rearrangement. In HSE06's charge +1 the stack has rebonded well beyond the defect, and an atom over 5 Å away has moved by over 1 Å. Its energy and levels include that rearrangement. In HSE06's charge +1 the stack's own anions have bonded to each other (O90–O217), which takes two holes. A level that makes such a bond may be the stack's own, and the search reaches it beside only some defects. A cell of twice the area moves HSE06's energy of charge −1 by +0.36 eV, so the values aren't converged to better than that. In a cell of twice the area, charge +1 and 0 relaxed to other bonds, which is part of its change there.", "HSE06": 5.97, "HISS": 6.12, "r²SCAN": 5.63}, {"member": "0.9 Å into the amorphous SiO₂ from interface 2, amorphous InGaZnO₄ over amorphous SiO₂ (at Si152, which was bonded to four O)", "note": "In HSE06 these atoms have left their sites in the clean stack, by up to 3.2 Å: in charge +1, Si153 and O213; in charge 0 and −1, O90. The energies and levels of such a charge include that rearrangement. In charge 0 the atoms ended in different forms in HSE06 and r²SCAN, so part of their difference is one of structure. In HSE06's charge +1 the stack's own anions have bonded to each other (O118–O213), which takes two holes. A level that makes such a bond may be the stack's own, and the search reaches it beside only some defects. In a cell of twice the area, charge +1 relaxed to other bonds, which is part of its change there.", "HSE06": 5.91, "HISS": 5.93, "r²SCAN": 5.58}, {"member": "0.3 Å into the amorphous SiO₂ from interface 2, amorphous InGaZnO₄ over amorphous SiO₂ (at Si155, which was bonded to four O)", "note": "In HSE06's charge +1 the stack's own anions have bonded to each other (O90–O217), which takes two holes. A level that makes such a bond may be the stack's own, and the search reaches it beside only some defects.", "HSE06": 6.45, "HISS": 6.52, "r²SCAN": 6.1}], "agreement": {"margin": 0.05, "all methods": {"on_each_member's_sign": {"agree": 4, "disagree": 0}, "on_each_pair's_order": {"agree": 5, "disagree": 0, "too_close_to_tell": 1}}, "HISS against HSE06": {"on_each_member's_sign": {"agree": 4, "disagree": 0}, "on_each_pair's_order": {"agree": 6, "disagree": 0}, "mean_difference": 0.167, "mean_absolute_difference_as_percent_of_the_mean_size": 2.6, "mean_absolute_difference_in_changes_between_members_as_percent_of_their_mean_size": 21.2}, "r²SCAN against HSE06": {"on_each_member's_sign": {"agree": 4, "disagree": 0}, "on_each_pair's_order": {"agree": 5, "disagree": 0, "too_close_to_tell": 1}, "mean_difference": -0.355, "mean_absolute_difference_as_percent_of_the_mean_size": 5.4, "mean_absolute_difference_in_changes_between_members_as_percent_of_their_mean_size": 3.6}}}, {"quantity": "the formation energy of charge −1, in eV, with atoms exchanged with their elements and the Fermi level at the valence edge of amorphous InGaZnO₄", "methods_and_checks": ["Plane-wave PAW DFT, with waves that fade out about a cutoff of 510 eV and end at 561, the one k-point (¼, ¼, ¼) and 0.01 eV of Gaussian smearing. The meta-GGA r²SCAN and the screened hybrid HSE06 each relaxed all the atoms, at a fixed lattice. Each cell is a periodic stack of 200 to 350 atoms or so, and a charge's images are corrected for in a model of layered dielectrics. Each charge has the lowest form that a search found near that site with the charge kept at the defect. Where a level lies outside the stack's gap, one of its charges is only metastable, and may lie several eV over a form that gives its carrier to the bands. A layer's band edges are calculated apart, in the same functional on a k-mesh, and lined up by the potential at its inner atoms. They are the bulk material's, and lack a thin layer's confinement, though a monolayer's are those of the lone sheet. A crystal's have r²SCAN's shift from spin–orbit coupling, which nothing else has, and a glass's lie in the tails of its bands. Against 10 measured levels of dangling bonds at Si and SiC under SiO₂, HSE06 was 0.58 eV off on average (28% of the gap). That failed our check, as it did no better between like cases than predicting no change. On Si its +1/0 levels were on average 0.31 eV too low (28%), and its 0/−1 levels 0.13 eV too high (12%). On SiC those of a C adatom over a second-layer C, which may not be the measured centre, were 2.01 eV too high (62%). Against 46 measured levels of main-group defects in bulk crystals, placed in the middle of such stacks' channels, HSE06 gave a value for 43, and was 0.13 eV off on average (7% of the gap). That missed our marks, but beat predicting no change between like cases. Against 24 measured levels of transition metals placed likewise, HSE06 was 0.18 eV off on average (13% of the gap). That passed our check. Against 9 measured levels in insulators, which are less surely assigned, HSE06 gave a value for 7, and was 0.54 eV off on average (8% of the insulator's calculated gap), mostly too low. That missed our marks, but beat predicting no change between like cases. Against 36 measured valence offsets at insulators, HSE06 was 0.73 eV off on average (36% of their size), mostly too low. That missed our marks, but beat predicting no change between like cases. HSE06's isotropic hyperfine couplings were a median of 22% from 9 measured ones. That missed our marks, but beat predicting no change between like cases."], "members": [{"member": "5.8 Å into the amorphous SiO₂ from interface 2, amorphous InGaZnO₄ over amorphous SiO₂ (at Si142, which was bonded to four O)", "note": "In HSE06's charge +2 and +1 the stack's own anions have bonded to each other (O110–O238), which takes two holes. A level that makes such a bond may be the stack's own, and the search reaches it beside only some defects.", "HSE06": 8.84, "HISS": 9.61, "r²SCAN": 7.72}, {"member": "2.1 Å into the amorphous SiO₂ from interface 2, amorphous InGaZnO₄ over amorphous SiO₂ (at Si160, which was bonded to four O)", "note": "In HSE06 these atoms have left their sites in the clean stack, by up to 1.9 Å: in charge +1 and 0, O124 and O180; in charge −1, O90, O124 and O180. The energies and levels of such a charge include that rearrangement. In HSE06's charge +1 the stack has rebonded well beyond the defect, and an atom over 5 Å away has moved by over 1 Å. Its energy and levels include that rearrangement. In HSE06's charge +1 the stack's own anions have bonded to each other (O90–O217), which takes two holes. A level that makes such a bond may be the stack's own, and the search reaches it beside only some defects. A cell of twice the area moves HSE06's energy of charge −1 by +0.36 eV, so the values aren't converged to better than that. In a cell of twice the area, charge +1 and 0 relaxed to other bonds, which is part of its change there.", "HSE06": 6.82, "HISS": 7.39, "r²SCAN": 5.72}, {"member": "0.9 Å into the amorphous SiO₂ from interface 2, amorphous InGaZnO₄ over amorphous SiO₂ (at Si152, which was bonded to four O)", "note": "In HSE06 these atoms have left their sites in the clean stack, by up to 3.2 Å: in charge +1, Si153 and O213; in charge 0 and −1, O90. The energies and levels of such a charge include that rearrangement. In charge 0 the atoms ended in different forms in HSE06 and r²SCAN, so part of their difference is one of structure. In HSE06's charge +1 the stack's own anions have bonded to each other (O118–O213), which takes two holes. A level that makes such a bond may be the stack's own, and the search reaches it beside only some defects. In a cell of twice the area, charge +1 relaxed to other bonds, which is part of its change there.", "HSE06": 6.71, "HISS": 7.3, "r²SCAN": 5.68}, {"member": "0.3 Å into the amorphous SiO₂ from interface 2, amorphous InGaZnO₄ over amorphous SiO₂ (at Si155, which was bonded to four O)", "note": "In HSE06's charge +1 the stack's own anions have bonded to each other (O90–O217), which takes two holes. A level that makes such a bond may be the stack's own, and the search reaches it beside only some defects.", "HSE06": 7.29, "HISS": 7.86, "r²SCAN": 6.2}], "agreement": {"margin": 0.05, "all methods": {"on_each_member's_sign": {"agree": 4, "disagree": 0}, "on_each_pair's_order": {"agree": 5, "disagree": 0, "too_close_to_tell": 1}}, "HISS against HSE06": {"on_each_member's_sign": {"agree": 4, "disagree": 0}, "on_each_pair's_order": {"agree": 6, "disagree": 0}, "mean_difference": 0.625, "mean_absolute_difference_as_percent_of_the_mean_size": 8.4, "mean_absolute_difference_in_changes_between_members_as_percent_of_their_mean_size": 9.0}, "r²SCAN against HSE06": {"on_each_member's_sign": {"agree": 4, "disagree": 0}, "on_each_pair's_order": {"agree": 5, "disagree": 0, "too_close_to_tell": 1}, "mean_difference": -1.09, "mean_absolute_difference_as_percent_of_the_mean_size": 14.6, "mean_absolute_difference_in_changes_between_members_as_percent_of_their_mean_size": 4.1}}}]}